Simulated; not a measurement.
{"formula": "LiBa2OsO6", "space_group": "Fm-3m", "property": "electric field gradients and quadrupole couplings", "method": {"name": "r²SCAN", "program": "dft", "known_error": "In our tests on 74 crystals, none a known magnet or with a U, 83 quadrupole couplings lay typically 10% from the measured ones, but small ones can be far off, and in four salts with nearly degenerate d orbitals Fe's Mössbauer splittings were mostly 1.6 to 3 times too large."}, "notes": ["The gradients are for atoms at rest. Vzz is the tensor's principal value of largest size. A coupling is the size of eQVzz/h, for the isotope's tabulated quadrupole moment Q (Stone, IAEA, INDC(NDS)-0833, 2021).", "Spin–orbit coupling is left out, which can move the gradients at and beside Os. In our tests it moved some heavy elements' by next to nothing, and Bi's in Bi₂Se₃ by over half.", "The gradients are those of the magnetic state, whose order, uneven filling of the orbitals or slight distortion can give a site a gradient or an asymmetry that the structure's symmetry forbids. Where it makes a site's atoms differ, the largest is given. An NQR line leaves out the hyperfine field of that order, which would split it.", "The remaining notes are on the crystal's structure and ground state.", "Without a U, r²SCAN can turn an insulating oxide or halide with moments into a metal.", "The magnetic orders were compared without spin–orbit coupling, which is strong on Os, and can change which is lowest.", "r²SCAN can give a metal moments that are too large, or that the real one lacks, and can choose the wrong order."], "structure": {"cell": {"a": 8.099}, "sites": [["Li", "4a", 0, 0, 0], ["Ba", "8c", 0.25, 0.25, 0.25], ["Os", "4b", 0.5, 0.5, 0.5], ["O", "24e", 0.2669, 0, 0]], "relaxed_in": "r²SCAN", "starting_structure": "a measured one from the Crystallography Open Database"}, "values": {"sites": {"Li": {"Vzz_1e21_V_per_m2": 0.0}, "Ba": {"Vzz_1e21_V_per_m2": 0.0}, "Os": {"Vzz_1e21_V_per_m2": 0.0}, "O": {"Vzz_1e21_V_per_m2": 3.04, "asymmetry": 0.0, "Vzz_axis": "along ⟨100⟩ (towards a neighbouring Os)", "isotope": "17O", "quadrupole_coupling_size_MHz": 1.88, "highest_NQR_line_MHz": 0.564}}}, "ground_state": {"method": "r²SCAN", "program": "dft", "energy_above_hull_meV_per_atom": 0, "magnetic_order": "ferromagnetic"}, "notes_on_the_results": {"notes": ["Among the atoms of O, Vzz lies along 3 different directions.", "By Löwdin's projections, O's p orbital along the axis of Vzz holds 1.61 electrons, and the two across it 1.65 each on average. These counts move charge from anions to cations, so they compare only between sites with like neighbours, and to about 0.03 electron. In our tests an imbalance of under 0.2 electron followed the gradient poorly."]}, "run_times": {"this_property": ["r²SCAN single point with electric field gradients (10 atoms, 14×14×14 k-mesh, spin-polarised): 19 s on 16 vCPUs (AMD EPYC).", "r²SCAN single point with electric field gradients (10 atoms, 11×11×11 k-mesh, spin-polarised): 42 s on 4 vCPUs (Intel Xeon).", "r²SCAN single point (10 atoms, 9×9×9 k-mesh, spin-polarised): 25 s on 4 vCPUs (AMD EPYC).", "Together these used 9.5 vCPU-minutes."]}}